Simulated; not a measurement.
{"material": "amorphous BaO on 4H-SiC", "family": "amorphous insulators on GaN and silicon carbide", "design": {"channel": "4H-SiC", "host": "Ba", "guest": null, "share": 0.5, "nitrogen": 0}, "what": "one periodic stack of amorphous BaO and 4H-SiC(0001), with two interfaces", "formula": "Ba41C120H24O53Si120", "method": "Quenched from the melt with the learned potential PET-MAD, and partly relaxed in r²SCAN with the channel's inner planes held. The barriers use this stack's line-up, HSE06 edges for the channel, and dielectric-dependent PBE0 edges for the vibrating glass. The channel is two mirrored halves, whose backs are capped with hydrogen and face each other across a gap.", "check_against_measurements": {"summary": "Barriers for holes were compared with 18 photoemission values from three groups, mostly of simple oxides on GaN. A change of insulator within one group's values was 0.63 eV off, against 1.03 eV for predicting no change, but among the metal oxides alone it was hardly better than predicting no change. Barriers for electrons failed the same check (1.6 eV off, no better than no change), and oxynitrides, the interface's own dipole and the other properties are unchecked.", "properties": {"barrier for holes": {"bar": "missed, with an error in a change of 0.63 eV, where 0.5 was allowed and predicting no change gives 1.03", "least_change_taken_as_resolved": "0.65 eV"}}, "failed": {"barrier for electrons": "an error in a change of 1.63 eV, against a bar of 0.50 and 1.60 for predicting no change"}}, "known_limit": "Against 12 measured cases on GaN and SiC, ten of this method's conduction edges were within about 0.8 eV, as often high as low. MgO's was about 3 eV too low, and that of an oxide of Al and Ti 1.5 eV too high. So a change in the barrier for electrons between insulators was no better than predicting none.", "caveats": ["By our own rule, a cell is partly crystallised if its cations' strongest Bragg peak is over half a perfect crystal's. Glassy ones have 0.15 to 0.4 of it, and some lie between.", "The hybrid's gaps of these glasses can miss those of real films by about 2 eV either way. Silica's is 9.9 eV against a measured 8.9 (Afanas'ev and Stesmans, 2000), and MgO's barriers on GaN are 2.3 eV for holes and 0.1 for electrons, against a measured 1.2 and 2.8 (Supardan and colleagues, 2019)."], "quench_ps": 13.8, "partly_crystallised": false, "strongest_bragg_peak_of_the_cations": 0.309, "barriers_ev": {"electrons": 0.28, "holes": 0.278}, "r2scan_gap_at_one_k_point_ev": 0.516, "largest_force_left_ev_angstrom": 0.102, "structure_from_learned_potential": {"lattice_angstrom": [[9.228, 5.328, 0.0], [-9.228, 5.328, 0.0], [0.0, 0.0, 52.791]], "sites_fractional": [["Si", 0.9939, 0.495, 0.5214], ["Si", 0.1674, 0.8337, 0.5122], ["Si", 0.0092, 0.0011, 0.5205], ["Si", 0.1682, 0.3311, 0.5221], ["Si", 0.3324, 0.6686, 0.5216], ["Si", 0.334, 0.1721, 0.521], ["Si", 0.4986, 0.4999, 0.5087], ["Si", 0.6579, 0.8266, 0.5203], ["Si", 0.5033, 0.0054, 0.522], ["Si", 0.6674, 0.3394, 0.5187], ["Si", 0.832, 0.6655, 0.521], ["Si", 0.8355, 0.1627, 0.5221], ["C", 0.1647, 0.6636, 0.5082], ["C", 0.3349, 0.0035, 0.5084], ["C", 0.1687, 0.1688, 0.5076], ["C", 0.3311, 0.5015, 0.5079], ["C", 0.4967, 0.8348, 0.5082], ["C", 0.4984, 0.3319, 0.5057], ["C", 0.6681, 0.6669, 0.5067], ["C", 0.8334, 0.9944, 0.5092], ["C", 0.6695, 0.1693, 0.5086], ["C", 0.8349, 0.5032, 0.5073], ["C", 0.9985, 0.8312, 0.5072], ["C", 0.0014, 0.3319, 0.509], ["Si", 0.1661, 0.6654, 0.4714], ["Si", 0.3343, 0.0014, 0.4714], ["Si", 0.1663, 0.1672, 0.472], ["Si", 0.3313, 0.5001, 0.471], ["Si", 0.4997, 0.8344, 0.4723], ["Si", 0.4995, 0.3317, 0.4702], ["Si", 0.6685, 0.6681, 0.4706], ["Si", 0.8334, 0.9999, 0.4726], ["Si", 0.6682, 0.1669, 0.4724], ["Si", 0.8342, 0.5004, 0.4718], ["Si", 0.999, 0.8328, 0.471], ["Si", 0.9993, 0.332, 0.4727], ["C", 0.1667, 0.5, 0.4596], ["C", 0.3333, 0.8333, 0.4596], ["C", 0.1667, 1.0, 0.4596], ["C", 0.3333, 0.3333, 0.4596], ["C", 0.5, 0.6667, 0.4596], ["C", 0.5, 0.1667, 0.4596], ["C", 0.6667, 0.5, 0.4596], ["C", 0.8333, 0.8333, 0.4596], ["C", 0.6667, 1.0, 0.4596], ["C", 0.8333, 0.3333, 0.4596], ["C", 0.0, 0.6667, 0.4596], ["C", 0.0, 0.1667, 0.4596], ["Si", 0.1667, 0.5, 0.4237], ["Si", 0.3333, 0.8333, 0.4237], ["Si", 0.1667, 1.0, 0.4237], ["Si", 0.3333, 0.3333, 0.4237], ["Si", 0.5, 0.6667, 0.4237], ["Si", 0.5, 0.1667, 0.4237], ["Si", 0.6667, 0.5, 0.4237], ["Si", 0.8333, 0.8333, 0.4237], ["Si", 0.6667, 1.0, 0.4237], ["Si", 0.8333, 0.3333, 0.4237], ["Si", 0.0, 0.6667, 0.4237], ["Si", 0.0, 0.1667, 0.4237], ["C", 0.1667, 0.6667, 0.4118], ["C", 0.3333, 0.0, 0.4118], ["C", 0.1667, 0.1667, 0.4118], ["C", 0.3333, 0.5, 0.4118], ["C", 0.5, 0.8333, 0.4118], ["C", 0.5, 0.3333, 0.4118], ["C", 0.6667, 0.6667, 0.4118], ["C", 0.8333, 0.0, 0.4118], ["C", 0.6667, 0.1667, 0.4118], ["C", 0.8333, 0.5, 0.4118], ["C", 0.0, 0.8333, 0.4118], ["C", 0.0, 0.3333, 0.4118], ["Si", 0.1667, 0.6667, 0.376], ["Si", 0.3333, 0.0, 0.376], ["Si", 0.1667, 0.1667, 0.376], ["Si", 0.3333, 0.5, 0.376], ["Si", 0.5, 0.8333, 0.376], ["Si", 0.5, 0.3333, 0.376], ["Si", 0.6667, 0.6667, 0.376], ["Si", 0.8333, 0.0, 0.376], ["Si", 0.6667, 0.1667, 0.376], ["Si", 0.8333, 0.5, 0.376], ["Si", 0.0, 0.8333, 0.376], ["Si", 0.0, 0.3333, 0.376], ["C", 1.0, 0.5, 0.3642], ["C", 0.1667, 0.8333, 0.3642], ["C", 0.0, 0.0, 0.3642], ["C", 0.1667, 0.3333, 0.3642], ["C", 0.3333, 0.6667, 0.3642], ["C", 0.3333, 0.1667, 0.3642], ["C", 0.5, 0.5, 0.3642], ["C", 0.6667, 0.8333, 0.3642], ["C", 0.5, 1.0, 0.3642], ["C", 0.6667, 0.3333, 0.3642], ["C", 0.8333, 0.6667, 0.3642], ["C", 0.8333, 0.1667, 0.3642], ["Si", 1.0, 0.5, 0.3283], ["Si", 0.1667, 0.8333, 0.3283], ["Si", 0.0, 0.0, 0.3283], ["Si", 0.1667, 0.3333, 0.3283], ["Si", 0.3333, 0.6667, 0.3283], ["Si", 0.3333, 0.1667, 0.3283], ["Si", 0.5, 0.5, 0.3283], ["Si", 0.6667, 0.8333, 0.3283], ["Si", 0.5, 1.0, 0.3283], ["Si", 0.6667, 0.3333, 0.3283], ["Si", 0.8333, 0.6667, 0.3283], ["Si", 0.8333, 0.1667, 0.3283], ["C", 0.1667, 0.6667, 0.3164], ["C", 0.3333, 0.0, 0.3164], ["C", 0.1667, 0.1667, 0.3164], ["C", 0.3333, 0.5, 0.3164], ["C", 0.5, 0.8333, 0.3164], ["C", 0.5, 0.3333, 0.3164], ["C", 0.6667, 0.6667, 0.3164], ["C", 0.8333, 0.0, 0.3164], ["C", 0.6667, 0.1667, 0.3164], ["C", 0.8333, 0.5, 0.3164], ["C", 0.0, 0.8333, 0.3164], ["C", 0.0, 0.3333, 0.3164], ["H", 0.1667, 0.6667, 0.2961], ["H", 0.3333, 0.0, 0.2961], ["H", 0.1667, 0.1667, 0.2961], ["H", 0.3333, 0.5, 0.2961], ["H", 0.5, 0.8333, 0.2961], ["H", 0.5, 0.3333, 0.2961], ["H", 0.6667, 0.6667, 0.2961], ["H", 0.8333, 0.0, 0.2961], ["H", 0.6667, 0.1667, 0.2961], ["H", 0.8333, 0.5, 0.2961], ["H", 0.0, 0.8333, 0.2961], ["H", 0.0, 0.3333, 0.2961], ["Si", 0.9949, 0.4987, 0.9986], ["Si", 0.1621, 0.8299, 0.9974], ["Si", 0.9998, 0.0039, 0.9971], ["Si", 0.1665, 0.334, 0.0067], ["Si", 0.3283, 0.6659, 0.9976], ["Si", 0.341, 0.1673, 0.9987], ["Si", 0.5004, 0.502, 0.9985], ["Si", 0.6697, 0.8366, 0.9971], ["Si", 0.4959, 0.9968, 0.0068], ["Si", 0.666, 0.3358, 0.0088], ["Si", 0.8314, 0.6705, 0.9991], ["Si", 0.8294, 0.1653, 0.9979], ["C", 0.1632, 0.6649, 0.011], ["C", 0.3296, 0.9976, 0.012], ["C", 0.1712, 0.1676, 0.0109], ["C", 0.3338, 0.5025, 0.0115], ["C", 0.499, 0.8312, 0.011], ["C", 0.499, 0.3354, 0.0126], ["C", 0.664, 0.6683, 0.0113], ["C", 0.8335, 0.0026, 0.0108], ["C", 0.6645, 0.1659, 0.0125], ["C", 0.8331, 0.5023, 0.0128], ["C", 0.0001, 0.8367, 0.0108], ["C", 0.997, 0.3318, 0.0113], ["Si", 0.1658, 0.6665, 0.0468], ["Si", 0.3314, 0.9988, 0.0481], ["Si", 0.1669, 0.1655, 0.0477], ["Si", 0.3341, 0.5016, 0.0479], ["Si", 0.4997, 0.832, 0.0477], ["Si", 0.4992, 0.3343, 0.0486], ["Si", 0.6669, 0.6679, 0.0469], ["Si", 0.8337, 0.9997, 0.0467], ["Si", 0.6668, 0.1658, 0.0491], ["Si", 0.8345, 0.5022, 0.0486], ["Si", 0.9995, 0.834, 0.0467], ["Si", 0.9994, 0.333, 0.0479], ["C", 0.1667, 0.5, 0.0595], ["C", 0.3333, 0.8333, 0.0595], ["C", 0.1667, 1.0, 0.0595], ["C", 0.3333, 0.3333, 0.0595], ["C", 0.5, 0.6667, 0.0595], ["C", 0.5, 0.1667, 0.0595], ["C", 0.6667, 0.5, 0.0595], ["C", 0.8333, 0.8333, 0.0595], ["C", 0.6667, 1.0, 0.0595], ["C", 0.8333, 0.3333, 0.0595], ["C", 0.0, 0.6667, 0.0595], ["C", 0.0, 0.1667, 0.0595], ["Si", 0.1667, 0.5, 0.0954], ["Si", 0.3333, 0.8333, 0.0954], ["Si", 0.1667, 1.0, 0.0954], ["Si", 0.3333, 0.3333, 0.0954], ["Si", 0.5, 0.6667, 0.0954], ["Si", 0.5, 0.1667, 0.0954], ["Si", 0.6667, 0.5, 0.0954], ["Si", 0.8333, 0.8333, 0.0954], ["Si", 0.6667, 1.0, 0.0954], ["Si", 0.8333, 0.3333, 0.0954], ["Si", 0.0, 0.6667, 0.0954], ["Si", 0.0, 0.1667, 0.0954], ["C", 0.1667, 0.6667, 0.1073], ["C", 0.3333, 0.0, 0.1073], ["C", 0.1667, 0.1667, 0.1073], ["C", 0.3333, 0.5, 0.1073], ["C", 0.5, 0.8333, 0.1073], ["C", 0.5, 0.3333, 0.1073], ["C", 0.6667, 0.6667, 0.1073], ["C", 0.8333, 0.0, 0.1073], ["C", 0.6667, 0.1667, 0.1073], ["C", 0.8333, 0.5, 0.1073], ["C", 0.0, 0.8333, 0.1073], ["C", 0.0, 0.3333, 0.1073], ["Si", 0.1667, 0.6667, 0.1431], ["Si", 0.3333, 0.0, 0.1431], ["Si", 0.1667, 0.1667, 0.1431], ["Si", 0.3333, 0.5, 0.1431], ["Si", 0.5, 0.8333, 0.1431], ["Si", 0.5, 0.3333, 0.1431], ["Si", 0.6667, 0.6667, 0.1431], ["Si", 0.8333, 0.0, 0.1431], ["Si", 0.6667, 0.1667, 0.1431], ["Si", 0.8333, 0.5, 0.1431], ["Si", 0.0, 0.8333, 0.1431], ["Si", 0.0, 0.3333, 0.1431], ["C", 1.0, 0.5, 0.1549], ["C", 0.1667, 0.8333, 0.1549], ["C", 0.0, 0.0, 0.1549], ["C", 0.1667, 0.3333, 0.1549], ["C", 0.3333, 0.6667, 0.1549], ["C", 0.3333, 0.1667, 0.1549], ["C", 0.5, 0.5, 0.1549], ["C", 0.6667, 0.8333, 0.1549], ["C", 0.5, 1.0, 0.1549], ["C", 0.6667, 0.3333, 0.1549], ["C", 0.8333, 0.6667, 0.1549], ["C", 0.8333, 0.1667, 0.1549], ["Si", 1.0, 0.5, 0.1908], ["Si", 0.1667, 0.8333, 0.1908], ["Si", 0.0, 0.0, 0.1908], ["Si", 0.1667, 0.3333, 0.1908], ["Si", 0.3333, 0.6667, 0.1908], ["Si", 0.3333, 0.1667, 0.1908], ["Si", 0.5, 0.5, 0.1908], ["Si", 0.6667, 0.8333, 0.1908], ["Si", 0.5, 1.0, 0.1908], ["Si", 0.6667, 0.3333, 0.1908], ["Si", 0.8333, 0.6667, 0.1908], ["Si", 0.8333, 0.1667, 0.1908], ["C", 0.1667, 0.6667, 0.2027], ["C", 0.3333, 0.0, 0.2027], ["C", 0.1667, 0.1667, 0.2027], ["C", 0.3333, 0.5, 0.2027], ["C", 0.5, 0.8333, 0.2027], ["C", 0.5, 0.3333, 0.2027], ["C", 0.6667, 0.6667, 0.2027], ["C", 0.8333, 0.0, 0.2027], ["C", 0.6667, 0.1667, 0.2027], ["C", 0.8333, 0.5, 0.2027], ["C", 0.0, 0.8333, 0.2027], ["C", 0.0, 0.3333, 0.2027], ["H", 0.1667, 0.6667, 0.223], ["H", 0.3333, 0.0, 0.223], ["H", 0.1667, 0.1667, 0.223], ["H", 0.3333, 0.5, 0.223], ["H", 0.5, 0.8333, 0.223], ["H", 0.5, 0.3333, 0.223], ["H", 0.6667, 0.6667, 0.223], ["H", 0.8333, 0.0, 0.223], ["H", 0.6667, 0.1667, 0.223], ["H", 0.8333, 0.5, 0.223], ["H", 0.0, 0.8333, 0.223], ["H", 0.0, 0.3333, 0.223], ["O", 0.5763, 0.9842, 0.7425], ["Ba", 0.2201, 0.0575, 0.878], ["Ba", 0.1825, 0.1358, 0.7498], ["Ba", 0.9502, 0.4177, 0.6504], ["O", 0.7429, 0.348, 0.7245], ["O", 0.3592, 0.41, 0.785], ["O", 0.0253, 0.9078, 0.6118], ["Ba", 0.329, 0.8265, 0.8056], ["Ba", 0.6086, 0.3935, 0.8801], ["O", 0.8157, 0.324, 0.8665], ["O", 0.2067, 0.6166, 0.7615], ["Ba", 0.2406, 0.2594, 0.9367], ["O", 0.0931, 0.6157, 0.6837], ["O", 0.3877, 0.9972, 0.8456], ["O", 0.0491, 0.2598, 0.6263], ["Ba", 0.8634, 0.4577, 0.8275], ["Ba", 0.405, 0.994, 0.9359], ["O", 0.339, 0.0409, 0.7746], ["Ba", 0.6091, 0.2218, 0.764], ["Ba", 0.7397, 0.2777, 0.58], ["O", 0.0121, 0.0265, 0.9671], ["Ba", 0.1274, 0.4579, 0.588], ["O", 0.7397, 0.21, 0.8045], ["O", 0.6568, 0.3661, 0.5483], ["Ba", 0.8346, 0.9258, 0.5782], ["Ba", 0.4693, 0.8347, 0.5844], ["O", 0.2623, 0.5008, 0.9082], ["Ba", 0.1252, 0.8494, 0.6535], ["O", 0.2644, 0.3508, 0.7156], ["Ba", 0.7176, 0.5792, 0.6305], ["Ba", 0.5268, 0.3692, 0.7002], ["O", 0.1979, 0.5689, 0.8355], ["O", 0.9849, 0.4942, 0.5519], ["O", 0.0346, 0.0861, 0.9074], ["O", 0.416, 0.2068, 0.9119], ["O", 0.6245, 0.759, 0.6162], ["Ba", 0.5281, 0.4872, 0.5672], ["O", 0.8044, 0.1753, 0.9687], ["Ba", 0.267, 0.8446, 0.7377], ["O", 0.1895, 0.3384, 0.5524], ["O", 0.5642, 0.8418, 0.8168], ["Ba", 0.6783, 0.4155, 0.9478], ["Ba", 0.1334, 0.599, 0.9343], ["Ba", 0.8885, 0.6211, 0.7082], ["Ba", 0.97, 0.8245, 0.9321], ["O", 0.2504, 0.7072, 0.6154], ["O", 0.0384, 0.8756, 0.7318], ["O", 0.8882, 0.5031, 0.6096], ["Ba", 0.4758, 0.5709, 0.8252], ["O", 0.3561, 0.197, 0.5507], ["Ba", 0.742, 0.9988, 0.7796], ["Ba", 0.6548, 0.0671, 0.8485], ["O", 0.331, 0.66, 0.9676], ["Ba", 0.4177, 0.7184, 0.6485], ["O", 0.8386, 0.1523, 0.5528], ["O", 0.5024, 0.0144, 0.5522], ["O", 0.8969, 0.8321, 0.671], ["O", 0.8256, 0.6786, 0.5514], ["O", 0.826, 0.658, 0.9693], ["O", 0.2966, 0.2933, 0.8519], ["Ba", 0.8303, 0.9845, 0.6419], ["O", 0.9852, 0.1883, 0.7611], ["O", 0.3703, 0.1701, 0.9692], ["O", 0.5501, 0.8997, 0.907], ["O", 0.4903, 0.4819, 0.9686], ["Ba", 0.2082, 0.1589, 0.5888], ["O", 0.7172, 0.5851, 0.9151], ["Ba", 0.5204, 0.6614, 0.9301], ["Ba", 0.1162, 0.3557, 0.8709], ["O", 0.9644, 0.4812, 0.9692], ["O", 0.1923, 0.829, 0.9071], ["Ba", 0.4067, 0.2256, 0.8165], ["Ba", 0.8314, 0.8974, 0.7125], ["Ba", 0.4988, 0.1691, 0.6379], ["O", 0.4938, 0.3587, 0.6075], ["O", 0.1729, 0.8349, 0.9672], ["Ba", 0.1234, 0.4049, 0.792], ["O", 0.6285, 0.7905, 0.5502], ["O", 0.6679, 0.8433, 0.9671], ["O", 0.3141, 0.6562, 0.552], ["O", 0.6843, 0.3759, 0.6637], ["Ba", 0.017, 0.3647, 0.7237], ["Ba", 0.1605, 0.2274, 0.6709], ["Ba", 0.6498, 0.1104, 0.6966], ["O", 0.0394, 0.9949, 0.5504], ["Ba", 0.3358, 0.7702, 0.8756], ["O", 0.9045, 0.159, 0.6895], ["Ba", 0.4215, 0.5715, 0.744], ["Ba", 0.0428, 0.7268, 0.5815], ["Ba", 0.8042, 0.0466, 0.9297], ["O", 0.322, 0.1186, 0.6714], ["O", 0.5773, 0.9776, 0.6536], ["O", 0.6369, 0.6254, 0.7167], ["O", 0.6365, 0.4613, 0.8326]]}, "structure_after_r2scan": {"lattice_angstrom": [[9.228, 5.328, 0.0], [-9.228, 5.328, 0.0], [0.0, 0.0, 52.791]], "sites_fractional": [["Si", 0.9947, 0.4946, 0.5209], ["Si", 0.168, 0.8342, 0.512], ["Si", 0.0095, 0.0007, 0.5204], ["Si", 0.1682, 0.3311, 0.5218], ["Si", 0.3339, 0.6701, 0.5212], ["Si", 0.3338, 0.1718, 0.5207], ["Si", 0.4992, 0.5, 0.5103], ["Si", 0.6599, 0.8273, 0.5199], ["Si", 0.5029, 0.0046, 0.5212], ["Si", 0.6681, 0.3379, 0.5186], ["Si", 0.8324, 0.6641, 0.5205], ["Si", 0.8349, 0.1626, 0.5218], ["C", 0.1653, 0.6642, 0.508], ["C", 0.335, 0.0035, 0.5079], ["C", 0.1685, 0.1685, 0.5074], ["C", 0.3318, 0.5018, 0.5078], ["C", 0.4982, 0.8351, 0.5078], ["C", 0.4991, 0.3326, 0.5058], ["C", 0.6682, 0.6664, 0.5065], ["C", 0.8344, 0.995, 0.509], ["C", 0.6693, 0.1687, 0.5082], ["C", 0.8352, 0.5018, 0.507], ["C", 0.9989, 0.8308, 0.5069], ["C", 0.0014, 0.3316, 0.5087], ["Si", 0.1662, 0.6656, 0.4714], ["Si", 0.334, 0.0013, 0.4714], ["Si", 0.1662, 0.1672, 0.4721], ["Si", 0.3319, 0.5002, 0.4712], ["Si", 0.5, 0.8343, 0.4722], ["Si", 0.4995, 0.3323, 0.4705], ["Si", 0.668, 0.6672, 0.4707], ["Si", 0.8336, 0.9999, 0.4727], ["Si", 0.6683, 0.1669, 0.4724], ["Si", 0.8341, 0.5001, 0.4718], ["Si", 0.999, 0.8324, 0.471], ["Si", 0.9993, 0.3318, 0.4727], ["C", 0.1667, 0.5, 0.4596], ["C", 0.3333, 0.8333, 0.4596], ["C", 0.1667, 1.0, 0.4596], ["C", 0.3333, 0.3333, 0.4596], ["C", 0.5, 0.6667, 0.4596], ["C", 0.5, 0.1667, 0.4596], ["C", 0.6667, 0.5, 0.4596], ["C", 0.8333, 0.8333, 0.4596], ["C", 0.6667, 1.0, 0.4596], ["C", 0.8333, 0.3333, 0.4596], ["C", 0.0, 0.6667, 0.4596], ["C", 0.0, 0.1667, 0.4596], ["Si", 0.1667, 0.5, 0.4237], ["Si", 0.3333, 0.8333, 0.4237], ["Si", 0.1667, 1.0, 0.4237], ["Si", 0.3333, 0.3333, 0.4237], ["Si", 0.5, 0.6667, 0.4237], ["Si", 0.5, 0.1667, 0.4237], ["Si", 0.6667, 0.5, 0.4237], ["Si", 0.8333, 0.8333, 0.4237], ["Si", 0.6667, 1.0, 0.4237], ["Si", 0.8333, 0.3333, 0.4237], ["Si", 0.0, 0.6667, 0.4237], ["Si", 0.0, 0.1667, 0.4237], ["C", 0.1667, 0.6667, 0.4118], ["C", 0.3333, 0.0, 0.4118], ["C", 0.1667, 0.1667, 0.4118], ["C", 0.3333, 0.5, 0.4118], ["C", 0.5, 0.8333, 0.4118], ["C", 0.5, 0.3333, 0.4118], ["C", 0.6667, 0.6667, 0.4118], ["C", 0.8333, 0.0, 0.4118], ["C", 0.6667, 0.1667, 0.4118], ["C", 0.8333, 0.5, 0.4118], ["C", 0.0, 0.8333, 0.4118], ["C", 0.0, 0.3333, 0.4118], ["Si", 0.1667, 0.6667, 0.376], ["Si", 0.3333, 0.0, 0.376], ["Si", 0.1667, 0.1667, 0.376], ["Si", 0.3333, 0.5, 0.376], ["Si", 0.5, 0.8333, 0.376], ["Si", 0.5, 0.3333, 0.376], ["Si", 0.6667, 0.6667, 0.376], ["Si", 0.8333, 0.0, 0.376], ["Si", 0.6667, 0.1667, 0.376], ["Si", 0.8333, 0.5, 0.376], ["Si", 0.0, 0.8333, 0.376], ["Si", 0.0, 0.3333, 0.376], ["C", 1.0, 0.5, 0.3642], ["C", 0.1667, 0.8333, 0.3642], ["C", 0.0, 0.0, 0.3642], ["C", 0.1667, 0.3333, 0.3642], ["C", 0.3333, 0.6667, 0.3642], ["C", 0.3333, 0.1667, 0.3642], ["C", 0.5, 0.5, 0.3642], ["C", 0.6667, 0.8333, 0.3642], ["C", 0.5, 1.0, 0.3642], ["C", 0.6667, 0.3333, 0.3642], ["C", 0.8333, 0.6667, 0.3642], ["C", 0.8333, 0.1667, 0.3642], ["Si", 1.0, 0.5, 0.3283], ["Si", 0.1667, 0.8333, 0.3283], ["Si", 0.0, 0.0, 0.3283], ["Si", 0.1667, 0.3333, 0.3283], ["Si", 0.3333, 0.6667, 0.3283], ["Si", 0.3333, 0.1667, 0.3283], ["Si", 0.5, 0.5, 0.3283], ["Si", 0.6667, 0.8333, 0.3283], ["Si", 0.5, 1.0, 0.3283], ["Si", 0.6667, 0.3333, 0.3283], ["Si", 0.8333, 0.6667, 0.3283], ["Si", 0.8333, 0.1667, 0.3283], ["C", 0.1667, 0.6667, 0.3164], ["C", 0.3333, 0.0, 0.3164], ["C", 0.1667, 0.1667, 0.3164], ["C", 0.3333, 0.5, 0.3164], ["C", 0.5, 0.8333, 0.3164], ["C", 0.5, 0.3333, 0.3164], ["C", 0.6667, 0.6667, 0.3164], ["C", 0.8333, 0.0, 0.3164], ["C", 0.6667, 0.1667, 0.3164], ["C", 0.8333, 0.5, 0.3164], ["C", 0.0, 0.8333, 0.3164], ["C", 0.0, 0.3333, 0.3164], ["H", 0.1667, 0.6667, 0.2961], ["H", 0.3333, 0.0, 0.2961], ["H", 0.1667, 0.1667, 0.2961], ["H", 0.3333, 0.5, 0.2961], ["H", 0.5, 0.8333, 0.2961], ["H", 0.5, 0.3333, 0.2961], ["H", 0.6667, 0.6667, 0.2961], ["H", 0.8333, 0.0, 0.2961], ["H", 0.6667, 0.1667, 0.2961], ["H", 0.8333, 0.5, 0.2961], ["H", 0.0, 0.8333, 0.2961], ["H", 0.0, 0.3333, 0.2961], ["Si", 0.9967, 0.4986, 0.9984], ["Si", 0.1633, 0.8288, 0.9973], ["Si", 0.9999, 0.0026, 0.9968], ["Si", 0.167, 0.3329, 0.0062], ["Si", 0.3295, 0.6649, 0.9975], ["Si", 0.3433, 0.1657, 0.9985], ["Si", 0.5005, 0.4995, 0.9985], ["Si", 0.6696, 0.8351, 0.997], ["Si", 0.4963, 0.9965, 0.0069], ["Si", 0.6661, 0.3346, 0.008], ["Si", 0.8312, 0.67, 0.9988], ["Si", 0.8284, 0.1638, 0.9976], ["C", 0.1643, 0.6641, 0.0109], ["C", 0.3296, 0.996, 0.0121], ["C", 0.1718, 0.1665, 0.0105], ["C", 0.3341, 0.5013, 0.0115], ["C", 0.4994, 0.8309, 0.0109], ["C", 0.4993, 0.334, 0.0128], ["C", 0.6641, 0.6674, 0.0113], ["C", 0.8337, 0.0017, 0.0106], ["C", 0.6651, 0.1652, 0.0128], ["C", 0.8338, 0.5016, 0.0124], ["C", 0.0005, 0.8357, 0.0105], ["C", 0.9971, 0.3306, 0.011], ["Si", 0.1659, 0.6661, 0.0466], ["Si", 0.3314, 0.9985, 0.048], ["Si", 0.1673, 0.1657, 0.0474], ["Si", 0.3339, 0.5012, 0.0477], ["Si", 0.4995, 0.832, 0.0476], ["Si", 0.4995, 0.3341, 0.0484], ["Si", 0.6668, 0.6676, 0.0467], ["Si", 0.8338, 0.9996, 0.0464], ["Si", 0.6668, 0.1657, 0.0491], ["Si", 0.8342, 0.502, 0.0482], ["Si", 0.9993, 0.8336, 0.0464], ["Si", 0.9995, 0.3326, 0.0476], ["C", 0.1667, 0.5, 0.0595], ["C", 0.3333, 0.8333, 0.0595], ["C", 0.1667, 1.0, 0.0595], ["C", 0.3333, 0.3333, 0.0595], ["C", 0.5, 0.6667, 0.0595], ["C", 0.5, 0.1667, 0.0595], ["C", 0.6667, 0.5, 0.0595], ["C", 0.8333, 0.8333, 0.0595], ["C", 0.6667, 1.0, 0.0595], ["C", 0.8333, 0.3333, 0.0595], ["C", 0.0, 0.6667, 0.0595], ["C", 0.0, 0.1667, 0.0595], ["Si", 0.1667, 0.5, 0.0954], ["Si", 0.3333, 0.8333, 0.0954], ["Si", 0.1667, 1.0, 0.0954], ["Si", 0.3333, 0.3333, 0.0954], ["Si", 0.5, 0.6667, 0.0954], ["Si", 0.5, 0.1667, 0.0954], ["Si", 0.6667, 0.5, 0.0954], ["Si", 0.8333, 0.8333, 0.0954], ["Si", 0.6667, 1.0, 0.0954], ["Si", 0.8333, 0.3333, 0.0954], ["Si", 0.0, 0.6667, 0.0954], ["Si", 0.0, 0.1667, 0.0954], ["C", 0.1667, 0.6667, 0.1073], ["C", 0.3333, 0.0, 0.1073], ["C", 0.1667, 0.1667, 0.1073], ["C", 0.3333, 0.5, 0.1073], ["C", 0.5, 0.8333, 0.1073], ["C", 0.5, 0.3333, 0.1073], ["C", 0.6667, 0.6667, 0.1073], ["C", 0.8333, 0.0, 0.1073], ["C", 0.6667, 0.1667, 0.1073], ["C", 0.8333, 0.5, 0.1073], ["C", 0.0, 0.8333, 0.1073], ["C", 0.0, 0.3333, 0.1073], ["Si", 0.1667, 0.6667, 0.1431], ["Si", 0.3333, 0.0, 0.1431], ["Si", 0.1667, 0.1667, 0.1431], ["Si", 0.3333, 0.5, 0.1431], ["Si", 0.5, 0.8333, 0.1431], ["Si", 0.5, 0.3333, 0.1431], ["Si", 0.6667, 0.6667, 0.1431], ["Si", 0.8333, 0.0, 0.1431], ["Si", 0.6667, 0.1667, 0.1431], ["Si", 0.8333, 0.5, 0.1431], ["Si", 0.0, 0.8333, 0.1431], ["Si", 0.0, 0.3333, 0.1431], ["C", 1.0, 0.5, 0.1549], ["C", 0.1667, 0.8333, 0.1549], ["C", 0.0, 0.0, 0.1549], ["C", 0.1667, 0.3333, 0.1549], ["C", 0.3333, 0.6667, 0.1549], ["C", 0.3333, 0.1667, 0.1549], ["C", 0.5, 0.5, 0.1549], ["C", 0.6667, 0.8333, 0.1549], ["C", 0.5, 1.0, 0.1549], ["C", 0.6667, 0.3333, 0.1549], ["C", 0.8333, 0.6667, 0.1549], ["C", 0.8333, 0.1667, 0.1549], ["Si", 1.0, 0.5, 0.1908], ["Si", 0.1667, 0.8333, 0.1908], ["Si", 0.0, 0.0, 0.1908], ["Si", 0.1667, 0.3333, 0.1908], ["Si", 0.3333, 0.6667, 0.1908], ["Si", 0.3333, 0.1667, 0.1908], ["Si", 0.5, 0.5, 0.1908], ["Si", 0.6667, 0.8333, 0.1908], ["Si", 0.5, 1.0, 0.1908], ["Si", 0.6667, 0.3333, 0.1908], ["Si", 0.8333, 0.6667, 0.1908], ["Si", 0.8333, 0.1667, 0.1908], ["C", 0.1667, 0.6667, 0.2027], ["C", 0.3333, 0.0, 0.2027], ["C", 0.1667, 0.1667, 0.2027], ["C", 0.3333, 0.5, 0.2027], ["C", 0.5, 0.8333, 0.2027], ["C", 0.5, 0.3333, 0.2027], ["C", 0.6667, 0.6667, 0.2027], ["C", 0.8333, 0.0, 0.2027], ["C", 0.6667, 0.1667, 0.2027], ["C", 0.8333, 0.5, 0.2027], ["C", 0.0, 0.8333, 0.2027], ["C", 0.0, 0.3333, 0.2027], ["H", 0.1667, 0.6667, 0.223], ["H", 0.3333, 0.0, 0.223], ["H", 0.1667, 0.1667, 0.223], ["H", 0.3333, 0.5, 0.223], ["H", 0.5, 0.8333, 0.223], ["H", 0.5, 0.3333, 0.223], ["H", 0.6667, 0.6667, 0.223], ["H", 0.8333, 0.0, 0.223], ["H", 0.6667, 0.1667, 0.223], ["H", 0.8333, 0.5, 0.223], ["H", 0.0, 0.8333, 0.223], ["H", 0.0, 0.3333, 0.223], ["O", 0.6284, 0.966, 0.7421], ["Ba", 0.2358, 0.0398, 0.8764], ["Ba", 0.2375, 0.1189, 0.7465], ["Ba", 0.9707, 0.4056, 0.6494], ["O", 0.7741, 0.3308, 0.7254], ["O", 0.4055, 0.3824, 0.7861], ["O", 0.0292, 0.9034, 0.6102], ["Ba", 0.3471, 0.7752, 0.8049], ["Ba", 0.6565, 0.3521, 0.8817], ["O", 0.8529, 0.2872, 0.8666], ["O", 0.2447, 0.581, 0.7622], ["Ba", 0.2564, 0.2481, 0.9353], ["O", 0.1319, 0.5633, 0.6852], ["O", 0.4146, 0.9649, 0.8448], ["O", 0.0713, 0.2564, 0.6227], ["Ba", 0.8959, 0.4268, 0.8272], ["Ba", 0.4168, 0.9786, 0.9364], ["O", 0.3828, 0.0149, 0.7733], ["Ba", 0.657, 0.1942, 0.765], ["Ba", 0.7545, 0.2899, 0.5807], ["O", 0.0125, 0.0251, 0.9667], ["Ba", 0.1434, 0.4708, 0.5872], ["O", 0.8075, 0.1837, 0.8045], ["O", 0.6592, 0.362, 0.5482], ["Ba", 0.838, 0.9274, 0.5784], ["Ba", 0.4837, 0.844, 0.5835], ["O", 0.2788, 0.4853, 0.9091], ["Ba", 0.1452, 0.8441, 0.6491], ["O", 0.3238, 0.3535, 0.717], ["Ba", 0.7485, 0.5861, 0.6311], ["Ba", 0.5808, 0.3831, 0.7026], ["O", 0.2087, 0.5455, 0.8358], ["O", 0.9881, 0.495, 0.5514], ["O", 0.0519, 0.0673, 0.9065], ["O", 0.4304, 0.1889, 0.9102], ["O", 0.6372, 0.7518, 0.615], ["Ba", 0.5376, 0.4855, 0.5686], ["O", 0.7975, 0.1722, 0.9683], ["Ba", 0.3214, 0.823, 0.7377], ["O", 0.1892, 0.339, 0.5521], ["O", 0.5912, 0.7995, 0.8145], ["Ba", 0.6906, 0.4079, 0.9499], ["Ba", 0.1431, 0.5845, 0.9333], ["Ba", 0.9413, 0.6054, 0.7072], ["Ba", 0.9861, 0.8159, 0.932], ["O", 0.279, 0.7326, 0.6161], ["O", 0.1079, 0.8622, 0.7267], ["O", 0.923, 0.515, 0.6089], ["Ba", 0.4998, 0.5293, 0.8271], ["O", 0.3554, 0.1957, 0.5504], ["Ba", 0.7875, 0.9613, 0.7781], ["Ba", 0.6841, 0.031, 0.8452], ["O", 0.336, 0.6597, 0.9674], ["Ba", 0.4491, 0.73, 0.6479], ["O", 0.835, 0.151, 0.5523], ["O", 0.4987, 0.0123, 0.5513], ["O", 0.9034, 0.7828, 0.669], ["O", 0.8275, 0.6755, 0.5509], ["O", 0.824, 0.6581, 0.9689], ["O", 0.2548, 0.2369, 0.8421], ["Ba", 0.8689, 0.9819, 0.6427], ["O", 0.0325, 0.1505, 0.76], ["O", 0.379, 0.1644, 0.9693], ["O", 0.5669, 0.883, 0.9082], ["O", 0.4901, 0.4746, 0.9687], ["Ba", 0.2143, 0.1591, 0.5897], ["O", 0.749, 0.5588, 0.9149], ["Ba", 0.5359, 0.6511, 0.9306], ["Ba", 0.1219, 0.3268, 0.8706], ["O", 0.9703, 0.482, 0.9687], ["O", 0.2082, 0.8167, 0.9068], ["Ba", 0.4162, 0.1774, 0.8149], ["Ba", 0.8901, 0.8876, 0.711], ["Ba", 0.5281, 0.1698, 0.6383], ["O", 0.5276, 0.3544, 0.6066], ["O", 0.1771, 0.8333, 0.9672], ["Ba", 0.1513, 0.342, 0.7955], ["O", 0.6341, 0.792, 0.5497], ["O", 0.668, 0.8416, 0.967], ["O", 0.3173, 0.6633, 0.5516], ["O", 0.717, 0.374, 0.664], ["Ba", 0.0882, 0.3687, 0.7245], ["Ba", 0.216, 0.2696, 0.6679], ["Ba", 0.7136, 0.1094, 0.6977], ["O", 0.0394, 0.9913, 0.5501], ["Ba", 0.3505, 0.7506, 0.8755], ["O", 0.96, 0.1454, 0.6866], ["Ba", 0.4772, 0.5631, 0.7494], ["Ba", 0.0562, 0.7361, 0.5782], ["Ba", 0.8195, 0.0399, 0.9303], ["O", 0.3089, 0.1081, 0.6616], ["O", 0.6201, 0.9888, 0.6541], ["O", 0.6994, 0.6256, 0.7222], ["O", 0.6502, 0.4047, 0.8354]]}, "definitions": "The barrier for holes is the channel's valence edge less the insulator's, and that for electrons is the insulator's conduction edge less the channel's. By our own rule, the glass's valence edge passes over one filled level for every 20 anions, which in oxides usually puts it 0.2 to 0.7 eV under the highest, and with nitrogen can put it further. Its conduction edge passes over up to as many empty levels that are spread over fewer than ten atoms.", "run_times": ["r²SCAN and HSE06 on the channel's crystal (8 atoms): 8 s on 16 vCPUs (Intel Xeon).", "melt, quench and vibrations of the glass with PET-MAD, 6 runs (88 atoms): 935 to 1,506 s each on 4 vCPUs (AMD EPYC).", "r²SCAN relaxation of the glass in the DFT code, 6 runs (88 atoms): 201 to 2,735 s each on 16 vCPUs (AMD EPYC, Intel Xeon).", "levels of the glass in the DFT code, once with HSE06 and twice with dielectric-dependent PBE0, 6 runs (88 atoms): 299 to 526 s each on 16 vCPUs (AMD EPYC, Intel Xeon).", "melt and quench of the insulator on the channel with PET-MAD, 10 runs (262 atoms): 591 to 2,908 s each on 16 vCPUs (AMD EPYC, Intel Xeon).", "r²SCAN relaxation of the stack in the DFT code, 10 runs (358 atoms): 234 to 407 s each on 16 vCPUs (AMD EPYC, Intel Xeon)."]}